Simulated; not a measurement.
{"formula": "Li4SnSiO6", "space_group": "C2", "property": "electric field gradients and quadrupole couplings", "method": {"name": "r²SCAN", "program": "dft", "known_error": "In our tests on 74 crystals, 83 quadrupole couplings of various elements lay typically 10% from the measured ones, and within 25% four times in five, though small ones can be far off."}, "notes": ["The gradients are for atoms at rest. Vzz is the tensor's principal value of largest size. A coupling is the size of eQVzz/h, for the isotope's tabulated quadrupole moment Q (Stone, IAEA, INDC(NDS)-0833, 2021). A site's number counts its element's sites in the structure's order.", "Spin–orbit coupling is left out, which can move the gradients at and beside Sn. In our tests it moved some heavy elements' by next to nothing, and Bi's in Bi₂Se₃ by over half.", "The remaining notes are on the crystal's structure and ground state.", "The gap in r²SCAN is typically 20 to 30% too narrow, by our tests."], "caution": "Some of these results are doubtful; see the notes after them.", "values": {"sites": {"Li1": {"Vzz_1e21_V_per_m2": -0.141, "asymmetry": 0.57, "Vzz_axis": "towards a neighbouring O", "isotope": "7Li", "quadrupole_coupling_size_MHz": 0.137, "highest_NQR_line_MHz": 0.072}, "Li2": {"Vzz_1e21_V_per_m2": -0.114, "asymmetry": 0.67, "Vzz_axis": "towards a neighbouring O", "isotope": "7Li", "quadrupole_coupling_size_MHz": 0.111, "highest_NQR_line_MHz": 0.059}, "Li3": {"Vzz_1e21_V_per_m2": 0.178, "asymmetry": 0.65, "Vzz_axis": "towards a neighbouring O", "isotope": "7Li", "quadrupole_coupling_size_MHz": 0.172, "highest_NQR_line_MHz": 0.092}, "Li4": {"Vzz_1e21_V_per_m2": 0.01, "asymmetry": 0.41, "Vzz_axis": "at 44° to its shortest bond (to O)", "isotope": "7Li", "quadrupole_coupling_size_MHz": 0.0096, "highest_NQR_line_MHz": 0.0049}, "Sn": {"Vzz_1e21_V_per_m2": 5.77, "asymmetry": 0.05}, "Si": {"Vzz_1e21_V_per_m2": -0.44, "asymmetry": 0.18}, "O1": {"Vzz_1e21_V_per_m2": -5.82, "asymmetry": 0.78, "isotope": "17O", "quadrupole_coupling_size_MHz": 3.6, "highest_NQR_line_MHz": 0.988}, "O2": {"Vzz_1e21_V_per_m2": -5.6, "asymmetry": 0.91, "isotope": "17O", "quadrupole_coupling_size_MHz": 3.47, "highest_NQR_line_MHz": 0.93}, "O3": {"Vzz_1e21_V_per_m2": -5.57, "asymmetry": 0.88, "isotope": "17O", "quadrupole_coupling_size_MHz": 3.45, "highest_NQR_line_MHz": 0.93}}}, "structure": {"cell": {"a": 5.031, "b": 8.793, "c": 5.038, "beta": 108.67}, "sites": [["Li", "2a", 0, 0, 0], ["Li", "2a", 0, 0.3021, 0], ["Li", "2a", 0, 0.6261, 0], ["Li", "2b", 0, 0.4732, 0.5], ["Sn", "2b", 0, 0.8078, 0.5], ["Si", "2b", 0, 0.1409, 0.5], ["O", "4c", 0.2112, 0.9906, 0.7231], ["O", "4c", 0.2241, 0.1447, 0.2823], ["O", "4c", 0.2251, 0.2829, 0.7226]], "relaxed_in": "r²SCAN", "starting_structure": "a calculated one from the Open Quantum Materials Database"}, "ground_state": {"method": "r²SCAN", "program": "dft", "energy_above_hull_meV_per_atom": 69, "magnetic_order": "none"}, "notes_on_the_results": {"notes": ["Where the asymmetry is near 1, Vzz's sign and axis say little."]}, "run_times": {"this_property": ["r²SCAN single point with electric field gradients (12 atoms, 360 k-points): 21 s on 4 vCPUs (Intel Xeon)."]}}